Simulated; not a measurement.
{"formula": "NiTa2O6", "space_group": "P4_2/mnm", "property": "relaxed structure and ground state", "method": {"name": "PBEsol", "program": "dft", "in_general": "The crystal is relaxed with density functional theory in a plane-wave PAW code, using PBEsol, a GGA functional, with spin. DFT starts from a learned potential's guess (PET-MAD or PET-OMat) where that lies near the starting structure, and from the starting structure too where the guess goes far. A few collinear magnetic orders are tried wherever a moment survives, and the relaxation keeps the starting symmetry unless such an order lowers it. All this is at 0 K, for perfectly ordered crystals, without zero-point energy, spin–orbit coupling, a Hubbard U or long-range dispersion forces."}, "structure": {"cell": {"a": 4.727, "c": 8.998}, "sites": [["Ni", "2a", 0, 0, 0], ["Ta", "4e", 0, 0, 0.3307], ["O", "4f", 0.3075, 0.3075, 0], ["O", "8j", 0.2974, 0.2974, 0.3281]], "relaxed_in": "PBEsol", "starting_structure": "a measured one from the Crystallography Open Database", "before_relaxation": {"space_group": "P4_2/mnm", "cell": {"a": 4.722, "c": 9.15}, "sites": [["Ni", "2a", 0, 0, 0], ["Ta", "4e", 0, 0, 0.3316], ["O", "4f", 0.307, 0.307, 0], ["O", "8j", 0.297, 0.297, 0.327]]}}, "values": {"volume_Å3_per_atom": 11.17, "density_g_per_cm3": 8.53, "formation_energy_eV_per_atom": -2.401, "band_gap_eV": 1.25, "least_direct_gap_eV": 1.29, "magnetic_order": "antiferromagnetic", "net_spin_moment_μB_per_formula_unit": 0.0, "largest_atomic_spin_moment_μB": 1.51}, "measured": ["Measured at an unlisted temperature: a = 4.722 Å and c = 9.150 Å (Müller-Buschbaum and Wichmann, Zeitschrift für anorganische und allgemeine Chemie, 1986; COD 2002356). The relaxed volume is 1.4% smaller. In the measured cell, the relaxed fractional coordinates put every atom within 0.01 Å of its measured place."], "notes_on_the_results": {"notes": ["Relaxed NiTa₂O₆: space group P4_2/mnm, 18 atoms in the primitive cell, 11.17 Å³ per atom, 8.53 g/cm³", "Neighbours: Ni has 6 O at 2.06 Å [NiO₆ octahedron, angles 82 to 98°]. Ta has 6 O (2 at 1.97 and 4 at 1.99 Å) [TaO₆ octahedron, angles 80 to 96°]. O1 has 2 Ta at 1.99 Å and 1 Ni at 2.06 Å. O2 has 2 Ta at 1.97 and 1.99 Å and 1 Ni at 2.06 Å. The shortest Ni–Ta distance is 2.98 Å and Ta–Ta 3.05 Å.", "Formation energy: −2.401 eV per atom, from ferromagnetic fcc Ni (space group Fm-3m), bcc Ta (space group Im-3m) and O₂ molecules.", "Magnetism: antiferromagnetic, with no net moment. Spins are opposed in half of the Ni–Ni pairs at 4.73 Å and in half at 5.60 Å. The spins form (100) layers 2.4 Å apart, two up and two down. The moments within atomic spheres, whose radii are about 0.4 of each atom's shortest bond and so grow with it, are Ni ±1.51, O1 ±0.03, O2 ±0.05 μB.", "This is the lowest state found from six collinear starts. On the structure relaxed from parallel spins, rougher runs with fewer k-points give the states these energies in meV per Ni, by the share of Ni–Ni pairs that are opposed: this order (half at 4.73 Å and half at 5.60 Å), −19.5; none at 4.73 Å and all at 5.60 Å, −1.4; none at 4.73 Å and half at 5.60 Å, −0.8; parallel, 0; all at 4.73 Å and half at 5.60 Å, +0.3. With the full k-points, and relaxed only where that promised a gain, this state lies 19.4 meV per Ni below parallel spins. Relaxing this order promised next to no gain, so its structure is the one to which the parallel start relaxed. The list leaves out the state without moments, which lies at +775.", "Band gap (PBEsol): 1.25 eV, indirect. The least direct gap is 1.29 eV. That is in the zone of the magnetic cell, which is twice as large as the crystal's primitive cell and folds its bands."]}, "run_times": {"this_calculation": ["PBEsol single point, 10 runs: from 7 s (18 atoms, 64 k-points, light settings) to 64 s (36 atoms, 32 k-points, spin-polarised, light settings) on 4 vCPUs (AMD EPYC), summing to 6.6 min.", "PBEsol single point (36 atoms, 96 k-points, spin-polarised): 20 s on 16 vCPUs (AMD EPYC).", "PBEsol relaxation (18 atoms, 100 k-points, spin-polarised, 6 steps): 15 s on 16 vCPUs (AMD EPYC).", "PBEsol single point with band energies, 3 runs (36 atoms, 96 k-points, spin-polarised): from 35 s (bands at 17 k-points) to 79 s (bands at 55 k-points) on 16 vCPUs (AMD EPYC), summing to 2.6 min.", "Together these used 78 vCPU-minutes."]}}